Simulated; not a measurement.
{"formula": "YbPuGe2O7", "space_group": "C2", "property": "electric field gradients and quadrupole couplings", "method": {"name": "r²SCAN+U (U = 1 eV on Pu)", "program": "dft", "known_error": "In our tests on 74 crystals, none a known magnet or with a U, 83 quadrupole couplings lay typically 10% from the measured ones, but small ones can be far off, and in four salts with nearly degenerate d orbitals Fe's Mössbauer splittings were mostly 1.6 to 3 times too large."}, "notes": ["The gradients are for atoms at rest. Vzz is the tensor's principal value of largest size. A coupling is the size of eQVzz/h, for the isotope's tabulated quadrupole moment Q (Stone, IAEA, INDC(NDS)-0833, 2021). A site's number counts its element's sites in the structure's order.", "Spin–orbit coupling is left out, which can move the gradients at and beside Yb and Pu. In our tests it moved some heavy elements' by next to nothing, and Bi's in Bi₂Se₃ by over half.", "The gradients are those of the magnetic state, whose order, uneven filling of the orbitals or slight distortion can give a site a gradient or an asymmetry that the structure's symmetry forbids. Where it makes a site's atoms differ, the largest is given. An NQR line leaves out the hyperfine field of that order, which would split it.", "The remaining notes are on the crystal's structure and ground state.", "r²SCAN binds trivalent Yb too weakly, by about 0.6 eV for each Yb atom beyond its usual error, and divalent YbCl₂ by 0.4, in our tests against measurement. It also puts Yb's filled 4f levels too high, which narrows the gap of a compound of divalent Yb or closes it.", "r²SCAN+U can choose the wrong magnetic order, or give one to a crystal that really has none."], "caution": "Some of these results are doubtful; see the notes after them.", "structure": {"cell": {"a": 7.13, "b": 9.13, "c": 4.938, "beta": 101.09}, "sites": [["Yb", "2a", 0, 0, 0], ["Pu", "2a", 0, 0.6066, 0], ["Ge", "4c", 0.2237, 0.3121, 0.415], ["O", "2b", 0, 0.3557, 0.5], ["O", "4c", 0.1131, 0.803, 0.2733], ["O", "4c", 0.257, 0.4671, 0.2207], ["O", "4c", 0.276, 0.6532, 0.782]], "relaxed_in": "r²SCAN+U (U = 1 eV on Pu)", "starting_structure": "a calculated one from the Alexandria database"}, "values": {"sites": {"Yb": {"Vzz_1e21_V_per_m2": null}, "Pu": {"Vzz_1e21_V_per_m2": null}, "Ge": {"Vzz_1e21_V_per_m2": 6.41, "asymmetry": 0.14, "isotope": "73Ge", "quadrupole_coupling_size_MHz": 30.4, "highest_NQR_line_MHz": 5.06}, "O1": {"Vzz_1e21_V_per_m2": 12.2, "asymmetry": 0.25, "Vzz_axis": "at 13° to its shortest bond (to Ge)", "isotope": "17O", "quadrupole_coupling_size_MHz": 7.58, "highest_NQR_line_MHz": 2.25}, "O2": {"Vzz_1e21_V_per_m2": 9.05, "asymmetry": 0.28, "Vzz_axis": "towards a neighbouring Ge", "isotope": "17O", "quadrupole_coupling_size_MHz": 5.6, "highest_NQR_line_MHz": 1.65}, "O3": {"Vzz_1e21_V_per_m2": 8.51, "asymmetry": 0.2, "Vzz_axis": "towards a neighbouring Ge", "isotope": "17O", "quadrupole_coupling_size_MHz": 5.27, "highest_NQR_line_MHz": 1.57}, "O4": {"Vzz_1e21_V_per_m2": 9.22, "asymmetry": 0.3, "Vzz_axis": "towards a neighbouring Ge", "isotope": "17O", "quadrupole_coupling_size_MHz": 5.7, "highest_NQR_line_MHz": 1.68}}}, "ground_state": {"method": "r²SCAN+U", "program": "dft", "energy_above_hull_meV_per_atom": 32, "magnetic_order": "ferrimagnetic", "kind_of_order_is_decided_in_this_method": false}, "notes_on_the_results": {"notes": ["In 10²¹ V/m², Vzz comes out as −14.7 (asymmetry 0.96) at Yb and +39.2 (asymmetry 0.57) at Pu. That isn't given as a value, since the f shell may be partly filled, and this calculation can't be relied on for which of its orbitals are filled.", "At Ge, a coarser mesh of k-points may change the gradient by up to a quarter, or by 0.04 × 10²¹ V/m² where it is small.", "Where the asymmetry is near 1, Vzz's sign and axis say little.", "The remaining notes are on the crystal's structure and ground state.", "The crystal's relaxation moved far from the starting structure.", "The ground state's moments on plutonium are the spins alone, without the orbital moments that spin–orbit coupling brings. The real moments on plutonium, and their order, may be quite different, or they may vanish.", "The magnetic order is undecided, since the lowest states are too close to rank with confidence.", "The electrons with a U may settle in several states, and this is the lowest that a search found in this cell.", "The ground state's Fermi level lies about 0.1 eV above a gap of about 0.7 eV, with 1 electron between them for every 11 atoms, and about 0.1 eV below a gap of about 1.3 eV, with 1 hole between them for every 11 atoms.", "The crystal comes out as a metal with its U, which suits insulators: a U favours moments, and an order of charges or orbitals that would open a gap can be missed."]}, "run_times": {"this_property": ["r²SCAN+U single point with electric field gradients, 4 runs (11 atoms, spin-polarised): from 13 min (1,296 k-points) to 22 min (576 k-points) on 16 vCPUs (Intel Xeon), summing to 67 min.", "r²SCAN+U single point with electric field gradients, with its SCF unconverged (11 atoms, 1,296 k-points, spin-polarised): 18 min on 16 vCPUs (Intel Xeon).", "r²SCAN+U single point (11 atoms, 576 k-points, spin-polarised): 23 min on 16 vCPUs (Intel Xeon).", "Together these used 29 vCPU-hours."]}}